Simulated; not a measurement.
{"reaction": "Pd(dmp)2 → Pd(dmp) + dmp", "what": "Loss of dmp from bis(3-dimethylaminopropyl)palladium as a radical, in the gas", "ligands": {"dmp": "3-dimethylaminopropyl"}, "about": "Each species is calculated as one uncharged molecule in vacuum, in its lowest form found, whatever its form in a real solid, liquid or vapour. Molecules are chosen to fill series, and some have never been made.", "series": ["Loss of dmp from M(dmp)2 as a radical, in the gas", "Loss of X from PdX2 as a radical, in the gas"], "method": {"program": "The DFT code, in Gaussian basis sets, with all electrons and scalar relativity (X2C).", "structures": "Shapes, conformers and spins were searched with the learned potential OrbMol-v2. The lowest few of each spin were then relaxed in PBE0-D3(BJ), which also gave the harmonic vibrations. That used x2c-TZVPPall on C and H, and the energies' basis on other atoms.", "energies": "Single points on those structures, each with a search for lower electronic states, in x2c-TZVPPall (quadruple zeta from K on) with added diffuse functions, and with no counterpoise correction. Open shells are unrestricted, and so is a singlet where that lowers it. Each species has the spin that is lowest in ωB97M-V, which is the main method. ωB97M(2) is a double hybrid. Its second-order term can fail badly for a partly filled d shell, above all in the first row.", "CCSD(T)": "On restricted Hartree–Fock orbitals, in x2c-TZVPPall, plus MP2's change on going to x2c-QZVPPall with added diffuse functions. Hf to Hg instead have cc-pwCVTZ-PP and cc-pwCVQZ-PP, with core potentials. The valence is correlated, with any shells just under it, and the rest is frozen. It isn't extrapolated to a complete basis.", "thermal_terms": "An ideal gas at 1 bar, of rigid rotors with PBE0-D3(BJ)'s unscaled harmonic vibrations. The entropy of modes under about 100 cm⁻¹ is damped by Grimme's formula. Only one conformer counts, so entropies and free energies of floppy molecules are rough. All the methods share these terms, and the spin–orbit shift.", "charges_and_bond_orders": "Intrinsic charges and spin populations come from the DFT code's own form of intrinsic atomic orbitals, and bond orders are Wiberg–Mayer indices in similar orbitals.", "spin_orbit_coupling": "Its shift is that of self-consistent two-component PBE0, in a triple-zeta basis with spin–orbit core potentials on heavy atoms. A light degenerate radical has its first-order lowering instead, and a free F, Cl or Br atom has its hydride's shift plus that lowering (an atom's from the DFT code's built-in PBE atom)."}, "check_against_measurements": "This reaction counts as unchecked, as the check had too few cases like it. On 30 measured transition metals' bond enthalpies (nearly all to F, Cl or methyl, and none of them to Zr or Hf), ωB97M-V is off by a mean of 18 kJ/mol (4.8%), and passes the marks that were set beforehand.", "check_of_the_search": "Of 139 random reactions that were searched again, with 2.5 times the effort and other random starts, 0 of 263 species and 2 of 32 saddles came out over 4 kJ/mol lower. The largest fall in a barrier was 41 kJ/mol (13%). The reaction enthalpies moved by a mean of 0.1 kJ/mol (0.04%). That leaves out 1 whose repeat hadn't ended.", "doubts": ["Some of these results are doubtful; see the notes after them."], "products_less_reactants": {"enthalpy_at_298_K_kJ_per_mol": {"ωB97M-V": 333.5, "PBE0-D3(BJ)": 325.6, "r²SCAN-D4": 332.9, "ωB97M(2)": 364.4, "CCSD(T)": 365.9}, "agreement": "The 5 values agree on its sign. They span 40 kJ/mol, or 12% of ωB97M-V's.", "its_parts_kJ_per_mol": {"ωB97M-V electronic energy": 349.1, "spin–orbit shift": -0.2, "PBE0-D3(BJ) zero-point energy": -20.3, "heating to 298 K": 4.8}, "PBE0-D3(BJ)_entropy_at_298_K_J_per_mol_K": 253, "ωB97M-V_Gibbs_energy_at_1_bar_kJ_per_mol": {"298 K": 258, "500 K": 206, "700 K": 155}, "D3(BJ)_dispersion's_part_of_PBE0's_value_kJ_per_mol": 30.1}, "the_broken_bond_in_PBE0-D3(BJ)": {"ligand": "dmp", "binds": "by 2 of its 2 possible donor atoms", "distances_Å": {"Pd–C": 2.02, "Pd–N": 2.272}, "sum_of_those_bonds'_orders": 0.88, "ligand's_intrinsic_charge_e": -0.2, "ligand's_Bader_charge_e": -0.16, "electronic_energy_to_part_the_unrelaxed_fragments_kJ_per_mol": 387, "their_relaxation_afterwards_kJ_per_mol": {"the rest": -2, "the ligand": -43}}, "ceilings_on_the_rate": {"method": "A rough ceiling, as no path was searched: the equilibrium constant, times the rate at which the two products would rejoin if every collision of hard spheres 5 Å across did so, and at most kT/h. A barrier to rejoining, a change of spin or the need to line up makes the real rate lower, perhaps by powers of ten. It's the forward rate alone, in the high-pressure limit, so a small molecule at a reactor's pressure can be far slower, and a surface far faster. The rates aren't checked against measurements, and an error of 10 kJ/mol changes one 8-fold at 300 °C. The methods share their entropies, whose error can be tenfold too, and isn't in the spread.", "200 °C": {"log10_of_the_rate_per_s": {"ωB97M-V": -13.8, "PBE0-D3(BJ)": -13.0, "r²SCAN-D4": -13.8, "ωB97M(2)": -17.2, "CCSD(T)": -17.4}, "spread_across_methods_in_powers_of_ten": 4.4, "in_ωB97M-V": {"set_by": "the products' parting", "ΔH_kJ_per_mol": 333, "log10_of_the_prefactor_of_exp(−ΔH/RT)_per_s": 23.0}}, "300 °C": {"log10_of_the_rate_per_s": {"ωB97M-V": -7.4, "PBE0-D3(BJ)": -6.7, "r²SCAN-D4": -7.4, "ωB97M(2)": -10.2, "CCSD(T)": -10.4}, "spread_across_methods_in_powers_of_ten": 3.7, "in_ωB97M-V": {"set_by": "the products' parting", "ΔH_kJ_per_mol": 333, "log10_of_the_prefactor_of_exp(−ΔH/RT)_per_s": 22.9}}, "400 °C": {"log10_of_the_rate_per_s": {"ωB97M-V": -2.9, "PBE0-D3(BJ)": -2.3, "r²SCAN-D4": -2.9, "ωB97M(2)": -5.3, "CCSD(T)": -5.4}, "spread_across_methods_in_powers_of_ten": 3.1, "in_ωB97M-V": {"set_by": "the products' parting", "ΔH_kJ_per_mol": 332, "log10_of_the_prefactor_of_exp(−ΔH/RT)_per_s": 22.8}}}, "species": [{"species": "Pd(dmp)2", "name": "bis(3-dimethylaminopropyl)palladium", "formula": "C10H24N2Pd", "spin": "singlet", "spins_tried": ["singlet", "triplet"], "starts_relaxed": {"by the learned potential": 38, "by DFT, until clearly higher": 2}, "in_PBE0-D3(BJ)": {"bonds_to_the_centre": [{"ligand": "dmp", "count": 2, "binds": "by 2 of its 2 possible donor atoms", "distances_Å": {"Pd–C": 2.02, "Pd–N": 2.272}, "sum_of_those_bonds'_orders": 0.88, "ligand's_intrinsic_charge_e": -0.2}], "angles_degrees": {"C–Pd–C": [89], "C–Pd–N": [84, 173], "N–Pd–N": [103]}, "centre's_charge_e": {"intrinsic": 0.4, "Bader": 0.31}, "dipole_moment_D": 4.54, "highest_filled_level_eV": -4.99, "orbital_gap_eV": 4.65, "zero_point_energy_kJ_per_mol": 885.6, "entropy_at_298_K_J_per_mol_K": 512, "strongest_harmonic_infrared_bands_[cm⁻¹,km/mol]": [[2978, 138], [2987, 345], [3007, 146], [3021, 150], [3095, 136]], "atoms_Å": "Pd 0.000 0.000 0.000; C 0.315 0.418 -1.951; C -0.496 1.647 -2.333; C -1.865 1.565 -1.695; N -1.759 1.419 -0.231; C -3.032 0.961 0.304; C -1.405 2.693 0.383; H -0.029 -0.453 -2.522; H 1.375 0.553 -2.173; H 0.011 2.561 -2.010; H -0.627 1.747 -3.418; H -2.499 2.434 -1.933; H -2.373 0.672 -2.067; H -3.269 -0.020 -0.106; H -3.847 1.657 0.057; H -2.972 0.882 1.390; H -0.442 3.033 0.009; H -2.165 3.460 0.169; H -1.327 2.571 1.462; C 1.653 -1.160 -0.013; C 1.628 -2.075 1.203; C 1.149 -1.297 2.407; N -0.172 -0.692 2.158; C -0.428 0.343 3.148; C -1.218 -1.706 2.234; H 1.744 -1.730 -0.940; H 2.517 -0.486 0.041; H 0.971 -2.932 1.028; H 2.614 -2.498 1.435; H 1.107 -1.910 3.321; H 1.844 -0.474 2.592; H 0.316 1.132 3.052; H -1.418 0.772 2.990; H -0.391 -0.060 4.170; H -1.240 -2.178 3.227; H -1.050 -2.471 1.480; H -2.187 -1.248 2.043"}}, {"species": "Pd(dmp)", "name": "(3-dimethylaminopropyl)palladium", "formula": "C5H12NPd", "spin": "doublet", "⟨S²⟩_in_ωB97M-V": 0.754, "spins_tried": ["doublet", "quartet"], "starts_relaxed": {"by the learned potential": 30, "by DFT, until clearly higher": 2}, "in_PBE0-D3(BJ)": {"bonds_to_the_centre": [{"ligand": "dmp", "count": 1, "binds": "by 2 of its 2 possible donor atoms", "distances_Å": {"Pd–C": 2.036, "Pd–N": 2.284}, "sum_of_those_bonds'_orders": 1.14, "ligand's_intrinsic_charge_e": -0.15}], "angles_degrees": {"C–Pd–N": [86]}, "centre's_charge_e": {"intrinsic": 0.15, "Bader": 0.1}, "centre's_intrinsic_spin_population": 0.68, "dipole_moment_D": 3.21, "highest_filled_level_eV": -4.28, "orbital_gap_eV": 3.09, "zero_point_energy_kJ_per_mol": 438.7, "entropy_at_298_K_J_per_mol_K": 396, "strongest_harmonic_infrared_bands_[cm⁻¹,km/mol]": [[2980, 221], [3004, 89], [3037, 36], [3092, 37], [3108, 37]], "atoms_Å": "Pd 0.000 0.000 0.000; C -1.929 0.611 -0.225; C -2.282 0.362 -1.681; C -1.718 -0.964 -2.163; N -0.255 -1.027 -2.024; C 0.209 -2.403 -2.080; C 0.406 -0.240 -3.056; H -2.043 1.658 0.060; H -2.535 -0.006 0.447; H -1.905 1.174 -2.309; H -3.368 0.339 -1.846; H -2.131 -1.766 -1.547; H -1.998 -1.170 -3.208; H -0.036 -2.876 -3.044; H 1.291 -2.432 -1.950; H -0.254 -2.978 -1.279; H 1.486 -0.280 -2.911; H 0.171 -0.624 -4.060; H 0.092 0.800 -2.992"}}, {"species": "dmp", "name": "3-dimethylaminopropyl radical", "formula": "C5H12N", "smiles": "[CH2]CCN(C)C", "spin": "doublet", "⟨S²⟩_in_ωB97M-V": 0.753}], "notes_on_the_results": {"doubts": ["ωB97M-V's reaction energy is 32 kJ/mol below CCSD(T)'s 381 (both electronic), so the main value is unsure."]}, "run_times": ["search over shapes, conformers and spins, with the learned potential OrbMol-v2, 3 runs (18 to 37 atoms): 28 to 521 s each on 4 vCPUs (AMD EPYC).", "PBE0-D3(BJ) relaxations and vibrations, in the DFT code (37 atoms): 501 s on 16 vCPUs (AMD EPYC).", "single points in four functionals, with PBE0's charges and bond orders, in the DFT code (37 atoms): 565 s on 16 vCPUs (AMD EPYC).", "PBE0-D3(BJ) relaxations and vibrations, in the DFT code, 2 runs (18 to 19 atoms): 72 to 387 s each on 8 vCPUs (AMD EPYC).", "single points in four functionals, with PBE0's charges and bond orders, in the DFT code, 2 runs (18 to 19 atoms): 45 to 505 s each on 8 vCPUs (AMD EPYC, Intel Xeon).", "PBE0 single points without and with spin–orbit coupling, in the DFT code (37 atoms): 39 s on 16 vCPUs (AMD EPYC).", "CCSD(T) in a triple-zeta basis, and MP2 in a quadruple-zeta one, in the DFT code (37 atoms): 100 s on one H200.", "PBE0 single points without and with spin–orbit coupling, in the DFT code (19 atoms): 141 s on 8 vCPUs (AMD EPYC).", "CCSD(T) in a triple-zeta basis, and MP2 in a quadruple-zeta one, in the DFT code, in which at least one calculation stopped for want of memory (19 atoms): 722 s on 16 vCPUs (AMD EPYC).", "CCSD(T) in a triple-zeta basis, and MP2 in a quadruple-zeta one, in the DFT code (19 atoms): 1,867 s on 32 vCPUs (AMD EPYC).", "PBE0 single points without and with spin–orbit coupling, in the DFT code (18 atoms): 68 s on 4 vCPUs (AMD EPYC).", "CCSD(T) in a triple-zeta basis, and MP2 in a quadruple-zeta one, in the DFT code (18 atoms): 506 s on 16 vCPUs (AMD EPYC).", "PBE0-D3(BJ) single points of the two unrelaxed fragments, in the DFT code (19 atoms): 24 s on 8 vCPUs (AMD EPYC)."]}